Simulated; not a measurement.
{"formula": "RaBrF", "space_group": "P4/nmm", "property": "refractive index and optical absorption", "method": {"name": "r²SCAN+rVV10 by independent particles, moved to HSE06's gap, without excitons, local fields, phonons or spin–orbit coupling", "program": "dft", "known_error": "In our tests on 54 crystals with direct gaps over 1.2 eV, it missed the refractive index measured below the gap by 3% on average, while Abbe numbers were about a quarter too high, and absorption near the edge was often only half the measured."}, "notes": ["The onsets rest on HSE06's gap, which is too narrow in such halides, and leave out excitons, which lower a real edge and so take back part of that error. In our tests on five, that gap lay from 1.5 eV under the measured edge of absorption to 0.3 above it.", "The remaining notes are on the crystal's structure and ground state.", "Nearly all the compounds of Ra from which the hull is built are copies of like elements' compounds, so a missing competing phase is likelier than usual.", "The gap of a halide in r²SCAN+rVV10 is typically 25 to 35% too narrow, by our tests.", "With spin–orbit coupling a gap in r²SCAN+rVV10 is usually too narrow, so it needn't be nearer the real one than the gap without."], "caution": "Some of these results are doubtful; see the notes after them.", "values": {"refractive_index_at_long_wavelengths": 1.78, "electronic_permittivity": 3.15, "refractive_index_at_589_nm": 1.8, "refractive_index_at_589_nm_by_polarisation": {"across c": 1.8, "along c": 1.79}, "birefringence_at_long_wavelengths": 0.011, "birefringence_at_589_nm": 0.012, "abbe_number": 45, "onset_of_direct_absorption_at_1_per_μm_eV": 6.17, "onset_above_band_gap_eV": 0.04, "onset_of_direct_absorption_at_10_per_μm_eV": 6.87, "direct_absorption_at_589_nm_per_μm": 0, "efficiency_of_an_ideal_solar_cell_0.5_μm_thick_by_direct_absorption_percent": 0.0}, "structure": {"origin_choice": 2, "cell": {"a": 4.645, "c": 7.5}, "sites": [["Ra", "2c", 0.25, 0.25, 0.1925], ["Br", "2c", 0.25, 0.25, 0.6537], ["F", "2a", 0.75, 0.25, 0]], "relaxed_in": "r²SCAN+rVV10", "starting_structure": "a guess, made by putting other elements into another crystal's structure, with its cell estimated from like compounds, by learned potentials and a fit to DFT's volumes"}, "ground_state": {"method": "r²SCAN+rVV10", "program": "dft", "energy_above_hull_meV_per_atom": 0, "magnetic_order": "none"}, "notes_on_the_results": {"notes": ["Every transition is moved up by 0.58 eV, which makes the least direct gap 6.13 eV, as in HSE06. That is also its band gap.", "The transition across r²SCAN+rVV10's least direct gap, at Γ, is allowed: its Kane energy 2|p|²/m is 5.40 eV, as a mean over polarisations (5.5 across c and 5.1 along c). Several states lie at each end, and the Kane energy is summed over those at one end.", "Up to 13 eV, the mean ε₂, smoothed by 0.1 eV, has a peak of 6.9 at 8.2 eV.", "Spin–orbit coupling, which is left out, narrows the least direct gap by 0.24 eV, and may move the onsets by as much."]}, "run_times": {"this_property": ["HSE06 single point (6 atoms, 32 k-points): 10 s on 16 vCPUs (Intel Xeon).", "r²SCAN+rVV10 single point with independent-particle optics, 2 runs (6 atoms, 100 k-points): 32 s (1 k-point for the optics, 29 empty bands) and 3.0 min (42 empty bands, k·p interpolation between the k-points) on 4 vCPUs (Intel Xeon).", "Together these used 17 vCPU-minutes."]}}